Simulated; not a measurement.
{"formula": "FePt8Ga2", "space_group": "C2/m", "property": "orbital make-up of the electronic states", "method": {"name": "r²SCAN, with Löwdin's projections of the states", "program": "our DFT code", "known_error": "In our tests on 61 crystals, our DFT code and VASP agreed within 0.05 eV on a centre and 1 point on a share nine times in ten, but another choice of orbitals often changes a share by 10 to 60% of itself, and typically moves a centre by 0.1 eV, or by 0.3 for an early metal's d and 0.7 for a metal's p."}, "notes": ["Our DFT code projects the states on free atoms' orbitals, made orthogonal by Löwdin's method, and our own script averages over energy, so counts and shares are approximate.", "A shell's centre is the mean energy of the middle 80% of its filled states, over all its element's atoms, and its marks are the means around their 10% and 90% points. Its count includes its share of the bonds, so a formally empty shell has one too.", "Energies are from the Fermi level, and states are counted down to −12 eV, or −17 for Ga 4s and Ga 4p. A shell may have gaps between its marks, so its centre is a mean and needn't be a level. Weight in a distant band can pull a mark far out, and the centre too.", "Densities of states are of both spins, and are converged to about 5%, except beside narrow peaks and in dips. Those at the Fermi level are averaged over about 0.1 eV, so beside a steep edge they take in its tail.", "The rest of the states lies in shells that aren't named, such as most elements' outer s, or in no orbital, as between the atoms. Most metals' empty p shells aren't projected on, so their neighbours' counts and shares take in part of that weight.", "These states are calculated without spin–orbit coupling, which would split Pt 5d.", "The remaining notes are on the crystal's structure and ground state.", "r²SCAN puts the magnetic metals Cr, Fe and Co too low in energy beside many of their compounds, so one that has been made can seem unstable, most of all where that element is among its competing phases.", "r²SCAN can give a metal moments that are too large, or that the real one lacks, and can choose the wrong order."], "values": {"filled_shells": {"Fe 3d": {"electrons_per_atom": 6.4, "centre_eV": -3.9, "lower_mark_eV": -5.8, "upper_mark_eV": -1.1}, "Pt 5d": {"electrons_per_atom": 9.0, "centre_eV": -3.46, "lower_mark_eV": -6.0, "upper_mark_eV": -1.0}, "Ga 4s": {"electrons_per_atom": 1.1, "centre_eV": -7.84, "lower_mark_eV": -10.3, "upper_mark_eV": -2.6}, "Ga 4p": {"electrons_per_atom": 2.2, "centre_eV": -4.89, "lower_mark_eV": -8.2, "upper_mark_eV": -1.4}}, "states_at_the_fermi_level_per_eV_per_atom": 0.72, "mean_states_per_eV_per_atom_in_ranges_from_the_fermi_level": {"−1.5 to 0 eV": 0.89, "−0.3 to 0 eV": 0.74, "0 to 0.3 eV": 0.64, "0 to 1.5 eV": 0.54}, "shares_at_the_fermi_level_percent": {"Pt 5d": 74, "Fe 3d": 9, "Ga 4p": 5, "Ga 4s": 2, "the rest": 10}, "states_at_the_fermi_level_per_eV_per_atom_of_its_element": {"Fe 3d": 0.69, "Pt 5d": 0.73, "Ga 4s": 0.071, "Ga 4p": 0.21}}, "structure": {"cell": {"a": 14.001, "b": 4, "c": 6.181, "beta": 108.31}, "sites": [["Fe", "2a", 0, 0, 0], ["Pt", "4i", 0.0957, 0, 0.4573], ["Pt", "4i", 0.1757, 0, 0.9322], ["Pt", "4i", 0.3496, 0, 0.7825], ["Pt", "4i", 0.4577, 0, 0.2646], ["Ga", "4i", 0.2841, 0, 0.3443]], "relaxed_in": "r²SCAN", "starting_structure": "a calculated one from the Alexandria database"}, "ground_state": {"method": "r²SCAN", "program": "our DFT code", "energy_above_hull_meV_per_atom": 87, "magnetic_order": "ferromagnetic"}, "notes_on_the_results": {"notes": ["Within 1.5 eV of the Fermi level the density of states, per eV and atom and averaged over about 0.1 eV, is highest (1.19) at −1.40 eV. Within 1.5 eV of the Fermi level it is lowest (0.38) at +0.40 eV."]}, "run_times": {"this_property": ["Our DFT code, r²SCAN single point with density of states (11 atoms, 486 k-points, 3,179-point k-mesh for the density of states, spin-polarised): 4.6 min on 16 vCPUs (Intel Xeon)."]}}